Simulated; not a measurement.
{"film": "amorphous InGaZnO₄ of low density (5.53 g/cm³)", "defect": "one added F", "series": "Added F atoms in amorphous InGaZnO₄ of low density (5.53 g/cm³), from site to site", "method": "Plane-wave PAW DFT in our DFT code, at the one k-point (¼, ¼, ¼) and at the film's own fixed lattice. r²SCAN found the structures, with the middle of a smooth cutoff at 330 eV in the searches and then at 540 eV. HSE06, DD-PBE0 and HISS are single points at those structures, at 510 eV. DD-PBE0 has 1/ε∞ = 0.292 of exact exchange, by the film's calculated ε∞, and HISS is a double range-separated hybrid. An even number of electrons was relaxed without spin, and then tested for a lower magnetic state in r²SCAN, but not in the hybrids. \"HSE06, relaxed\" is no single point, but has each structure converged again in HSE06. At each charge DFT relaxed starting structures about the site. Where a first round of those gave a form of the wanted sort, with an even number of electrons, a learned potential proposed more. The lowest form of that sort was taken, which needn't be the lowest in the cell. Where hops were searched, it then settled, step by step, into any lower minimum that it reaches with its charge kept, either over less than 0.2 eV or, if that minimum is no hop away, by a way no higher than its lowest hop. The film wasn't annealed about it. Only the ion F⁻ was searched, between the film's atoms or in the place of an O that it pushes out. The first starts lay within about 3.5 Å of the chosen O, and were followed wherever they relaxed to. A formation energy has the Fermi level at the same method's conduction edge, counts F from ½F₂ at rest, and has Kumagai and Oba's correction for a charge's images. The edges are from a 2×2×2 mesh through Γ. Electrons that spread over more than a quarter of the atoms are the band's, and give no value. Atoms' charges and spins, lengths and harmonic wavenumbers are r²SCAN's, the last with all but the defect's own atoms held. A free energy adds the ideal gases, those atoms' modes and an O₂'s spin states, less the chosen O's three modes for each O of the film that those atoms include or replace, and no other change in the film's vibrations or edges. To see whether the glass itself had relaxed, each of r²SCAN's forms was undone and relaxed, which can miss a gain. A form one hop away wasn't, and may include one. It's the end of a hop that was recorded, and others may end lower. In, Ga and Zn count as bonded to O, F or N within 2.65, 2.35 and 2.5 Å, and to Cl within 0.35 more. Two anions are bonded within 2.1 Å, or 2.3 with Cl. A metal's count of O leaves out an added O₂. Its bond to O is broken or made if it passes that length by 0.15 Å on both sides. Coordinates are in Å from the middle of the defect's anions, or from the O that has most of a lone hole, as are a form's distances to the chosen site and to other forms. The film's change leaves out any atom that is added or taken out, with its bonds.", "film's_making": "The film is modelled by 8 cubic, periodic and stoichiometric cells of 168 atoms, with no surface and no hydrogen of their own. A learned potential cooled each from a melt, at 10 K/ps from 1,900 to 700 K, in a swollen box that it then released, which left it less dense, with wider voids. r²SCAN relaxed the cells to zero pressure, though a cube keeps a shear stress of about 1 GPa, and aged them: it put a vacancy (neutral, and +2) or a proton at each O, or a hydride beside each metal atom, relaxed, undid that and relaxed again, and kept any form that was over 0.04 eV lower with no O–O or metal–metal bond. A wider search can still find lower ones. A sputtered or ALD film isn't made so, and its structure may differ.", "known_errors": "At 30 sites of ten such defects in three compositions, r²SCAN's search was repeated with up to twice the starts and other random shakes. Of their 55 forms, 51 kept their energy within 0.05 eV. The other four differed by 0.3 to 0.5 eV (20 to 35% of r²SCAN's mean gap), two each way, so a search can miss a lower form. In cells four times as large, relaxed again in r²SCAN at the lower cutoff and with no new search, 55 formation energies moved by 0.13 eV, and 39 levels by 0.12 (root mean squares; both about 9% of that gap). Those of charged added O, of two holes and of two trapped electrons moved by up to 0.5. At the same structures, 16 r²SCAN levels differed in VASP by 0.04 eV, and 47 formation energies by 0.08 (root mean squares; 3 and 6% of that gap).", "lab_check": "No energy or level of this defect in an amorphous film was compared with a measurement, so those and their trends with composition are unchecked. In crystals, the enthalpies of making ZnF₂ and GaF₃ from their metals' oxides and F₂, with O₂ given off, were compared with measured ones, at 298 K and with r²SCAN's harmonic modes. HSE06's were 2.5% off (0.05 eV for each F; a root mean square), within our bar of 0.2 eV, r²SCAN's and DD-PBE0's 3%, and HISS's 6%. HSE06's gap of amorphous InGaZnO₄ is 21% under measured ones, and DD-PBE0's and HISS's are 8 to 9% over.", "cell": {"atoms": "In24 Ga24 Zn24 O96", "side_Å": 13.13, "film's_density_g/cm³": 5.53}, "site": "cell 3, site 116, an O that was chosen at random, apart from its cell's others", "cell's_gap_eV": {"r²SCAN": 1.5, "HSE06": 2.61, "DD-PBE0": 3.72, "HISS": 3.56, "HSE06, relaxed": 2.78}, "calculated_static_permittivity_in_the_correction": 11.0, "charges": [{"charge": "−1", "starting_structures": "45", "it_is": "a fluoride ion", "its_anions": [{"atom": "F", "its_metals_(and_how_many_O_each_has)": "Zn at 1.95 Å (3 O), Zn at 2.08 Å (3 O)", "Bader_charge_e": -0.8}], "from_the_chosen_site_Å": 2.37, "film's_change": {"furthest_move": "Zn by 1.55 Å", "move_over_0.5_Å": "3 Zn and 3 O", "bonds_broken": "3 Zn–O", "bonds_made": "3 Zn–O"}, "atoms_within_3.5_Å_xyz": "F 0.00 0.00 0.00; Zn -0.70 1.11 -1.44; Zn 2.01 -0.49 -0.24; O 2.48 1.15 0.55; Ga 1.21 2.47 0.62; O 1.83 -2.03 0.82; O 0.24 2.71 -0.90; In -0.93 0.81 2.67; O 0.04 0.26 -3.02; O -2.64 0.34 1.59; O 0.13 -0.97 2.98; O -0.02 2.51 2.00; O -2.65 1.43 -1.32", "its_own_atoms'_wavenumbers_cm⁻¹": [394, 248, 131], "formation_energy_eV": {"r²SCAN": -3.16, "HSE06": -3.16, "DD-PBE0": -3.63, "HISS": -3.62, "HSE06, relaxed": -3.17}, "of_which_the_images'_correction_in_r²SCAN_eV": 0.14, "to_add_for_a_free_energy_eV": {"against": "1 bar of F₂"}}], "notes": ["HSE06's relaxation of the perfect film moved an atom by 0.6 Å, so its formation energies may include a change of the film's own."], "note_on_the_runs": "A run of rough relaxations has up to four, with the time of all and the steps of the longest.", "run_times": ["rough r²SCAN relaxations of a search, in our DFT code, 13 runs (168 to 169 atoms): 108 to 1,046 s each on 4 vCPUs (AMD EPYC, Intel Xeon).", "relaxations with a learned potential, and not DFT (169 atoms): 6 s on one shared H100.", "r²SCAN relaxation and single point, in our DFT code, 3 runs (168 to 169 atoms): 216 to 375 s each on 8 vCPUs (AMD EPYC, Intel Xeon).", "single points in HSE06, DD-PBE0, HISS, with the search for lower states, in our DFT code (169 atoms): 70 s on one H100.", "HSE06 relaxation and single point, in our DFT code (169 atoms): 25 s on one H100.", "r²SCAN force constants by finite differences, in our DFT code, 2 runs (168 to 169 atoms): 316 to 504 s each on 8 vCPUs (AMD EPYC, Intel Xeon).", "the molecule F₂ in each method, with its modes, in our DFT code (2 atoms): 455 s on 8 vCPUs (Intel Xeon).", "rough r²SCAN relaxations of a search, in our DFT code (168 atoms): 63 s on 8 vCPUs (AMD EPYC).", "single points in HSE06, DD-PBE0, HISS, with the search for lower states, in our DFT code (168 atoms): 55 s on one H200.", "HSE06 relaxation and single point, in our DFT code (168 atoms): 26 s on one H200.", "single points in r²SCAN, HSE06, DD-PBE0, HISS, with the search for lower states, in our DFT code (168 atoms): 135 s on one H200.", "single points in HSE06, with the search for lower states, in our DFT code (168 atoms): 38 s on one H200."]}